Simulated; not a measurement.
{"formula": "CaScAlSiO6", "space_group": "P2_1/c", "property": "lattice thermal conductivity", "of": {"temperature_K": 300}, "method": {"name": "the phonons' Boltzmann equation with three-phonon, four-phonon and isotope scattering, and wave-like tunnelling between branches, on forces from r²SCAN", "program": "The DFT code, phono3py 4.13 and FourPhonon 1.3, with our own scripts for the force constants", "known_error": "In our test of r²SCAN near 300 K on 44 crystals that are bonded in three dimensions, it lay typically 13% above single crystals' measured values and 50% above polycrystals', and one in ten was off by a factor of 2."}, "notes": ["The crystal is taken as perfectly ordered, and any mixing of its elements on one kind of site, as in a solid solution, would usually lower the conductivity, and greatly if their masses differ widely.", "The conductivity is a mean over directions, for the perfect lattice as it is at 0 K, whether or not that survives to this temperature.", "The force constants were fitted to the forces in 70 randomly displaced supercells, with Born charges found by perturbation theory with r²SCAN.", "The strongest bonds set the cubic forces' share, which says little of a loosely held atom.", "The carriers' medians are weighted by the heat that each mode carries, and that of the free path needn't be the product of the other two. These medians follow whichever modes still carry the heat, so more scattering can raise them.", "Branches are counted from the lowest at each wavevector.", "The phonons' mesh has 105 wavevectors, and a listed mode's share of the heat is that of all its equivalent wavevectors together. The modes nearest Γ also stand for the longer waves that the mesh misses, so their shares, and those of the lowest frequencies, depend on the mesh.", "Tunnelling between branches is in the conductivity, and is left out of the shares of the heat and of the medians.", "An element's sites are numbered in the order in which the structure lists them.", "Wavevectors q are in the reciprocal axes of the conventional cell.", "The remaining notes are on the crystal's structure and ground state.", "The gap in r²SCAN is typically 20 to 30% too narrow, by our tests."], "values": {"conductivity_W_per_m_K": 5.4, "conductivity_by_axis_W_per_m_K": {"a": 6.6, "b": 4.9, "c": 5.3}, "principal_conductivities_W_per_m_K": [4.7, 4.9, 6.7], "isotopically_pure_conductivity_W_per_m_K": 5.5, "conductivity_in_100_nm_grains_W_per_m_K": 4.2, "conductivity_by_axis_within_one_100_nm_grain_W_per_m_K": {"a": 5.5, "b": 3.5, "c": 4.0}, "frequency_below_which_heat_is_carried_in_100_nm_grains_cm-1": {"50%": 104, "90%": 281}, "percent_of_heat_by_the_lowest_three_branches_in_100_nm_grains": 49, "lattice_thermal_diffusivity_mm2_per_s": 2.2, "isochoric_heat_capacity_MJ_per_m3_K": 2.43, "heat_carriers": {"median_free_path_nm": 23, "median_speed_km_per_s": 3.9, "median_lifetime_ps": 5.1, "percent_of_heat_capacity_that_carries_half_the_heat": 0.85}, "frequency_below_which_heat_is_carried_cm-1": {"50%": 86, "90%": 241}, "percent_of_heat_by_frequency_cm-1": {"0 to 50": 13, "50 to 100": 47, "100 to 150": 16, "150 to 200": 11, "200 to 250": 5, "250 to 300": 3, "300 to 350": 1, "350 to 400": 1, "over 400": 4}, "percent_of_heat_by_branch": {"1": 21, "2": 24, "3": 13, "4": 6, "5": 4, "6": 2, "7 to 120": 30}, "modes_that_carry_the_most_heat": [{"branch": 3, "at": "q = (0, 1/5, 0)", "equivalent_wavevectors": 2, "frequency_cm-1": 55, "speed_km_per_s": 7.3, "lifetime_ps": 17, "percent_of_heat": 4.5}, {"branch": 4, "at": "q = (0, 0, 1/3)", "equivalent_wavevectors": 2, "frequency_cm-1": 91, "speed_km_per_s": 7.1, "lifetime_ps": 9.2, "percent_of_heat": 3.8}, {"branch": 2, "at": "q = (0, 1/5, 0)", "equivalent_wavevectors": 2, "frequency_cm-1": 37, "speed_km_per_s": 4.9, "lifetime_ps": 32, "percent_of_heat": 3.6}, {"branch": 3, "at": "q = (1/7, 0, 0)", "equivalent_wavevectors": 2, "frequency_cm-1": 66, "speed_km_per_s": 7.6, "lifetime_ps": 8.9, "percent_of_heat": 3.2}, {"branch": 1, "at": "q = (0, 1/5, 1/3)", "equivalent_wavevectors": 4, "frequency_cm-1": 57, "speed_km_per_s": 4.0, "lifetime_ps": 15, "percent_of_heat": 3.1}, {"branch": 2, "at": "q = (1/7, 0, 0)", "equivalent_wavevectors": 2, "frequency_cm-1": 41, "speed_km_per_s": 5.0, "lifetime_ps": 17, "percent_of_heat": 2.6}, {"branch": 2, "at": "q = (1/7, 1/5, 0)", "equivalent_wavevectors": 4, "frequency_cm-1": 58, "speed_km_per_s": 4.8, "lifetime_ps": 11, "percent_of_heat": 2.5}, {"branch": 1, "at": "q = (1/7, 0, −1/3)", "equivalent_wavevectors": 2, "frequency_cm-1": 55, "speed_km_per_s": 4.5, "lifetime_ps": 16, "percent_of_heat": 2.5}], "heat_capacity_weighted_anharmonic_linewidth_percent_of_frequency": 1.5, "cubic_forces_at_classical_thermal_displacements_percent_of_harmonic": 14, "four_phonon_percent_of_heat_carrying_phonons_scattering": 9, "tunnelling_percent_of_conductivity": 14}, "structure": {"cell": {"a": 5.457, "b": 8.997, "c": 9.921, "beta": 106.01}, "sites": [["Ca", "4e", 0.2492, 0.1887, 0.4976], ["Sc", "4e", 0.2593, 0.5965, 0.5013], ["Al", "4e", 0.4447, 0.5895, 0.2109], ["Si", "4e", 0.0592, 0.5939, 0.7925], ["O", "4e", 0.0177, 0.0916, 0.8792], ["O", "4e", 0.0342, 0.7457, 0.3604], ["O", "4e", 0.1334, 0.5141, 0.1487], ["O", "4e", 0.3483, 0.5271, 0.8552], ["O", "4e", 0.4645, 0.0909, 0.1066], ["O", "4e", 0.4666, 0.7447, 0.6287]], "relaxed_in": "r²SCAN", "starting_structure": "a calculated one from the Materials Project"}, "ground_state": {"method": "r²SCAN", "program": "dft", "energy_above_hull_meV_per_atom": 11, "magnetic_order": "none"}, "notes_on_the_results": {"notes": ["The direction of the lowest principal value lies 16° from the normal to a and b.", "The conductivity would be 9% higher without four-phonon scattering, and unchanged in the relaxation-time approximation.", "Our own correction for the longest sound waves, which phono3py's mesh samples poorly, gives 15% of the conductivity.", "The grains' walls are taken to scatter every phonon. The conductivity in grains includes 0.74 W/(m K) of tunnelling, which was calculated again with the walls' scattering added to the modes' widths. The values by axis within one grain include tunnelling.", "Tunnelling isn't calculated again for the mean values without four-phonon scattering and with one isotope of each element, but is held at 0.74 W/(m K).", "By the fitted force constants, the lowest optical mode at Γ is 97 cm⁻¹, with 52% of its kinetic energy on O (20% on O3 and 18% on O4), 18% on Ca and 12% on Sc; and the lowest mode of the waves that double the cell, at q = (0, 0, 1/2), is 71 cm⁻¹, moving the atoms mostly along a, with 41% of its kinetic energy on O, 20% on Sc and 20% on Ca. A mode can be low because its atoms are heavy, so these shares needn't show which atom is held most loosely.", "A separate calculation of its harmonic spectrum, by frozen waves, found no imaginary mode at its own wavevectors."]}, "run_times": {"this_property": ["Drawing of randomly displaced supercells: 6 s on 4 vCPUs (Intel Xeon).", "r²SCAN single point, 74 runs: from 10 s (120 atoms, 2 k-points) to 2.7 min (200 atoms, 2 k-points) on 16 vCPUs (Intel Xeon), summing to 42 min.", "r²SCAN DFPT permittivity and Born charges with their ground state (40 atoms, 24 k-points, further k-points of its own for the field's response): 42 s on 4 vCPUs (Intel Xeon 6975P-C).", "phono3py and FourPhonon, phonon Boltzmann transport with three-phonon scattering and randomly sampled four-phonon processes, after a fit of force constants to given forces (40 atoms, 105 three-phonon q-points): 13 min on 16 vCPUs (AMD EPYC).", "Together these used 15 vCPU-hours."]}}